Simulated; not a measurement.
{"formula": "Ni5Pt7", "space_group": "Cmmm", "property": "magnetic ground state among collinear orders", "method": {"name": "r²SCAN", "program": "dft", "known_error": "On metals of V to Ni other than oxides and halides in our tests, it told rightly whether a magnet has a net moment or is an antiferromagnet in 82 of 96, made strong magnets' net moments 14% too large on average, and gave moments to 13 of 22 that have no magnetic order. Its competing phases and elements may have used any of our builds. Put on one zero, their energies agreed within 0.13 meV per atom in nine of ten, but about one magnetic run in fifty ended in another state."}, "notes": ["The moments are spins alone, and a site's is that within a sphere whose radius is about 0.4 of its atom's shortest bond.", "A label such as Ni1 counts that element's sites, in the structure's order.", "The values with spin–orbit coupling rest on a further run, with no atom moved and the spins started along c. All the others leave it out.", "Moments that are too large can reverse the polarisation's sign, as they do in iron.", "In our tests r²SCAN made most magnetic metals' net moments too large, a few by over half. A weak moment can be several times too large, and even a large one may not be real."], "caution": "Some of these results are doubtful; see the notes after them.", "values": {"magnetic_order": "ferromagnetic", "kind_of_order_is_decided_in_this_method": true, "net_moment_μB_per_formula_unit": 7.07, "magnetisation_T": 0.5, "site_moments_μB": {"Ni1": 0.98, "Ni2": 0.98, "Ni3": 1.02, "Pt1": 0.33, "Pt2": 0.36, "Pt3": 0.36}, "spin_polarisation_at_fermi_level_percent": -54, "with_spin_orbit": {"sizes_of_spin_moments_μB": {"Ni": 0.94, "Pt": 0.3}, "net_spin_moment_μB_per_formula_unit": 6.42}, "without_it_on_the_same_k_points": {"sizes_of_spin_moments_μB": {"Ni": 0.98, "Pt": 0.34}, "net_spin_moment_μB_per_formula_unit": 6.86}, "list_of_orders": [{"order": "parallel spins", "energy_meV_per_magnetic_atom": 0}, {"order": "spins opposed in all of the Ni1–Ni3 pairs at 2.64 Å, none of the Ni2–Ni3 pairs at 2.69 Å and none of the Ni2–Ni2 pairs at 2.70 Å (0.3 μB on only 1/3 of the Pt)", "energy_meV_per_magnetic_atom": 38}, {"order": "spins opposed in all of the Ni2–Pt3 pairs at 2.60 Å, none of the Ni1–Ni3 pairs at 2.64 Å, all of the Ni2–Ni3 pairs at 2.69 Å and none of the Ni2–Ni2 pairs at 2.70 Å (0.2 μB on only 2/3 of the Pt)", "energy_meV_per_magnetic_atom": 44}]}, "structure": {"cell": {"a": 5.395, "b": 16.004, "c": 3.782}, "sites": [["Ni", "2a", 0, 0, 0], ["Ni", "4f", 0.25, 0.25, 0.5], ["Ni", "4i", 0, 0.1652, 0], ["Pt", "2b", 0.5, 0, 0], ["Pt", "4i", 0, 0.3217, 0], ["Pt", "8q", 0.2428, 0.0877, 0.5]], "relaxed_in": "r²SCAN", "starting_structure": "a calculated one from the Alexandria database"}, "ground_state": {"method": "r²SCAN", "program": "dft", "energy_above_hull_meV_per_atom": 48}, "notes_on_the_results": {"notes": ["By their coarse meshes of k-points, the list's energies can be several meV off.", "The polarisation is averaged over about 0.1 eV, and is negative since it favours the minority spin.", "This is the lowest state found from 21 collinear starts. The list's distances and energies, per Ni, are from rougher runs with fewer k-points, on the structure relaxed from parallel spins. The list leaves out further states, from +59 up."]}}